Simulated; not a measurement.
{"material": "LaScO₃/K₀.₅Na₀.₅TaO₃ on LaScO₃(001)", "family": "junctions of perovskite oxides", "design": {"substrate": "LaScO3", "face": "001", "first": "LaScO3", "second": "K0.5Na0.5TaO3"}, "junction": "LaScO₃/K₀.₅Na₀.₅TaO₃ on LaScO₃(001)", "structure": "perovskite", "substrate": "LaScO₃", "face": "(001)", "method": {"program": "dft", "version": "0.2.0 for most permittivities and relaxations of superlattices", "settings": "PAW at 520 eV. Each layer is relaxed in r²SCAN as a strained bulk crystal. Its band edges are those of a dielectric-dependent hybrid, which is PBE0 with its share of exact exchange set once to the inverse of the layer's electronic permittivity in r²SCAN. r²SCAN adds the shifts from a finer k-mesh and from spin–orbit coupling. The potentials at the atoms of an r²SCAN superlattice line up the two layers, whose middles are held while the interfaces relax, and the barriers are the mean of its two interfaces'."}, "check_against_measurements": {"summary": "The barrier for holes was compared with five measured junctions (Schafranek et al., 2011; Treske et al., 2015; Baniecki et al., 2017; Kim et al., 2019; Hoffmann et al., 2026), which are too few for a verdict. Two of the five are photoemission values that their authors think 0.3 and 0.4 eV too small, and two more junctions were left out since laboratories disagree. Its mean error was 0.58 eV in a value, more than the measured values' mean size of 0.34 eV, and 0.43 eV in a change between two junctions, which beats predicting no change (0.73 eV) only through one of the five. Two barriers calculated as 1.1 eV were measured as 0.16 and 0.30 eV, and one calculated as −0.54 eV as 0.15 eV. HSE06, which hadn't been chosen beforehand, did better on the same five, with 0.37 eV in a value and 0.16 eV in a change. The barrier for electrons did worse than predicting no change, with a mean error of 1.2 eV on six junctions, whose values were derived from valence offsets and gaps, or from tunnelling fits that their authors call underestimates (Kim et al., 2017 and 2019; Cho et al., 2021). Alloys and the gaps are unchecked.", "properties": {"barrier for holes": {"bar": "missed, with too few cases, an error in a change of 0.43 eV, against a bar of 0.35 and 0.73 for predicting no change, and an error in a value of 0.58 eV, against a bar of 0.17", "least_change_taken_as_resolved": "0.75 eV"}}, "failed": {"barrier for electrons": "an error in a change of 0.83 eV, against a bar of 0.13 and 0.27 for predicting no change"}}, "warnings": "An alloy is one small ordered cell, the interfaces are undoped, and the atoms don't vibrate. Whether a layer could be grown, or would relax its strain, separate or take another structure, is untested. Each bulk layer keeps a centre of inversion, so a ferroelectric is calculated unpolarised. The superlattice's free planes can polarise. In five junctions with a titanate, barring their moves in the plane changed the r²SCAN line-up by up to 0.05 eV. Relaxed in the DFT code's r²SCAN, eleven alloys' lattice constants lay from 0.1% below to 0.8% above the interpolated ones, so an alloy's strains can be out by that much. Two B cations in equal amounts are in rock-salt order, whose gap may be far from a random alloy's. The layers share an AO plane at one interface and a BO₂ plane at the other, and the barriers are the mean of the two. Those planes leave no charge even where the cations' valences differ, so any electron gas is left out.", "definitions": "The barrier for electrons is the second layer's conduction edge less the first's, and that for holes is the first's valence edge less the second's. Of the four methods, the last is the result, and the only one that the check against measurements speaks of. The substrate only sets the lattice in the plane. Strain is positive under tension, against a lattice that in an alloy is interpolated linearly between calculated ones.", "barriers_from_the_first_layer_into_the_second_eV": {"r²SCAN": {"electrons": -1.906, "holes": 0.023}, "HSE06": {"electrons": -2.28, "holes": 0.002}, "dielectric-dependent hybrid": {"electrons": -2.259, "holes": -0.053}, "that hybrid with spin–orbit coupling": {"electrons": -2.407, "holes": -0.038}}, "calculated_alignment": "between straddling and staggered, as one barrier is under 0.1 eV", "layers": [{"material": "LaScO₃", "is_an_ordered_model_of_an_alloy": false, "strains_along_the_cell_vectors_in_the_plane_percent": [0.0, 0.0], "principal_strains_in_the_plane_percent": [0.0, 0.0], "strain_along_the_growth_percent": -0.12, "mean_bonds_A": {"Sc–O": 2.104}, "mean_B_O_B_angles_degrees": {"in the plane": 149.3, "across the plane": 147.5}, "electronic_permittivity_r2scan": 4.64, "share_of_exact_exchange": 0.216, "orbitals_of_the_edges_r2scan": {"valence": {"O 2p": 0.96, "La 5p": 0.011, "La 5d": 0.019, "La 4f": 0.006}, "conduction": {"O 2p": 0.022, "Sc 3d": 0.63, "La 5d": 0.099, "La 4f": 0.249}}, "gap_eV": {"r²SCAN": 4.437, "HSE06": 5.776, "dielectric-dependent hybrid": 6.172, "that hybrid with spin–orbit coupling": 6.168}, "structure_before_relaxing_A": {"symbols": ["O", "O", "O", "O", "O", "O", "O", "O", "O", "O", "O", "O", "Sc", "Sc", "Sc", "Sc", "La", "La", "La", "La"], "cell": [[5.733, 0.0, 0.0], [0.0, 5.733, 0.0], [0.0, 0.0, 8.107]], "positions": [[1.289925, 1.576575, -0.202692], [4.156425, 1.289925, 0.202692], [1.576575, 4.443075, -0.202692], [4.443075, 4.156425, 0.202692], [0.286626, 0.0, 2.02675], [2.579874, 2.8665, 2.02675], [1.289925, 1.576575, 4.256192], [4.156425, 1.289925, 3.850808], [1.576575, 4.443075, 4.256192], [4.443075, 4.156425, 3.850808], [-0.286626, 0.0, 6.08025], [3.153126, 2.8665, 6.08025], [0.0, 0.0, 0.0], [2.8665, 2.8665, 0.0], [0.0, 0.0, 4.0535], [2.8665, 2.8665, 4.0535], [2.8665, 0.0, 2.02675], [0.0, 2.8665, 2.02675], [2.8665, 0.0, 6.08025], [0.0, 2.8665, 6.08025]]}, "structure_after_relaxing_A": {"symbols": ["O", "O", "O", "O", "O", "O", "O", "O", "O", "O", "O", "O", "Sc", "Sc", "Sc", "Sc", "La", "La", "La", "La"], "cell": [[5.733, 0.0, 0.0], [0.0, 5.733, 0.0], [0.0, 0.0, 8.097501]], "positions": [[1.182107, 1.69116, 7.6738], [4.048607, 1.17534, 0.423701], [1.684393, 4.55766, 7.6738], [4.550893, 4.04184, 0.423701], [0.56364, 0.175148, 2.024375], [2.30286, 3.041648, 2.024375], [1.182107, 1.69116, 4.472452], [4.048607, 1.17534, 3.625049], [1.684393, 4.55766, 4.472452], [4.550893, 4.04184, 3.625049], [5.16936, -0.175148, 6.073126], [3.43014, 2.691352, 6.073126], [0.0, 0.0, -0.0], [2.8665, 2.8665, -0.0], [0.0, 0.0, 4.048751], [2.8665, 2.8665, 4.048751], [2.921745, -0.229547, 2.024375], [-0.055245, 2.636953, 2.024375], [2.811255, 0.229547, 6.073126], [0.055245, 3.096047, 6.073126]]}}, {"material": "K₀.₅Na₀.₅TaO₃", "is_an_ordered_model_of_an_alloy": true, "strains_along_the_cell_vectors_in_the_plane_percent": [2.98, 2.98], "principal_strains_in_the_plane_percent": [2.98, 2.98], "strain_along_the_growth_percent": 0.06, "mean_bonds_A": {"Ta–O": 2.008}, "mean_B_O_B_angles_degrees": {"in the plane": 179.0, "across the plane": 180.0}, "electronic_permittivity_r2scan": 4.86, "share_of_exact_exchange": 0.206, "orbitals_of_the_edges_r2scan": {"valence": {"O 2p": 1.0}, "conduction": {"Ta 5d": 0.999}}, "gap_eV": {"r²SCAN": 2.553, "HSE06": 3.498, "dielectric-dependent hybrid": 3.86, "that hybrid with spin–orbit coupling": 3.724}, "structure_before_relaxing_A": {"symbols": ["O", "O", "O", "O", "O", "O", "O", "O", "O", "O", "O", "O", "Ta", "Ta", "Ta", "Ta", "K", "Na", "K", "Na"], "cell": [[5.733, 0.0, 0.0], [0.0, 5.733, 0.0], [0.0, 0.0, 7.735419]], "positions": [[1.289925, 1.576575, -0.193384], [4.156425, 1.289925, 0.193384], [1.576575, 4.443075, -0.193384], [4.443075, 4.156425, 0.193384], [0.286653, 0.0, 1.933855], [2.579847, 2.8665, 1.933855], [1.289925, 1.576575, 4.061093], [4.156425, 1.289925, 3.674326], [1.576575, 4.443075, 4.061093], [4.443075, 4.156425, 3.674326], [-0.286653, 0.0, 5.801564], [3.153153, 2.8665, 5.801564], [0.0, 0.0, 0.0], [2.8665, 2.8665, 0.0], [0.0, 0.0, 3.867709], [2.8665, 2.8665, 3.867709], [2.8665, 0.0, 1.933855], [0.0, 2.8665, 1.933855], [2.8665, 0.0, 5.801564], [0.0, 2.8665, 5.801564]]}, "structure_after_relaxing_A": {"symbols": ["O", "O", "O", "O", "O", "O", "O", "O", "O", "O", "O", "O", "Ta", "Ta", "Ta", "Ta", "K", "Na", "K", "Na"], "cell": [[5.733, 0.0, 0.0], [0.0, 5.733, 0.0], [0.0, 0.0, 7.877554]], "positions": [[1.421172, 1.44532, 7.877067], [4.312004, 1.445515, 0.000208], [1.420996, 4.287485, 7.877346], [4.311828, 4.28768, 0.000487], [0.000465, 0.000171, 1.969388], [2.865854, 2.866323, 1.969388], [1.421172, 1.44532, 3.939264], [4.312004, 1.445515, 3.938569], [1.420996, 4.287485, 3.938985], [4.311828, 4.28768, 3.93829], [5.732535, -0.000171, 5.908165], [2.867146, 2.866677, 5.908165], [0.0, -0.0, 0.0], [2.8665, 2.8665, 0.0], [0.0, -0.0, 3.938777], [2.8665, 2.8665, 3.938777], [2.866517, 5.8e-05, 1.969388], [0.000304, 2.866941, 1.969388], [2.866483, -5.8e-05, 5.908165], [-0.000304, 2.866059, 5.908165]]}}], "superlattice": {"thicknesses_A": {"K₀.₅Na₀.₅TaO₃": 21.7, "LaScO₃": 26.3}, "atoms_held": [1, 3, 6, 8, 11, 14, 17, 20, 23, 26, 29, 31, 34, 36, 39, 42, 45, 48, 51, 53, 56, 59, 63, 66, 70, 73, 76, 79, 82, 85, 89, 92, 95, 98, 102, 105, 108, 111, 115, 118], "structure_before_relaxing_A": {"symbols": ["O", "O", "O", "O", "O", "O", "O", "O", "O", "O", "O", "O", "O", "O", "O", "O", "O", "O", "O", "O", "O", "O", "O", "O", "O", "O", "O", "O", "O", "O", "O", "O", "O", "Ta", "Ta", "Ta", "Ta", "Ta", "Ta", "Ta", "Ta", "Ta", "Ta", "Ta", "K", "K", "K", "Na", "Na", "Na", "K", "K", "Na", "Na", "Na", "O", "O", "O", "O", "O", "O", "O", "O", "O", "O", "O", "O", "O", "O", "O", "O", "O", "O", "O", "O", "O", "O", "O", "O", "O", "O", "O", "O", "O", "O", "O", "O", "O", "O", "O", "O", "O", "O", "O", "Sc", "Sc", "Sc", "Sc", "Sc", "Sc", "Sc", "Sc", "Sc", "Sc", "Sc", "Sc", "Sc", "La", "La", "La", "La", "La", "La", "La", "La", "La", "La", "La", "La", "La"], "cell": [[5.733, 0.0, 0.0], [0.0, 5.733, 0.0], [0.0, 0.0, 47.980152]], "positions": [[1.421172, 1.44532, 47.979665], [1.421172, 1.44532, 7.877067], [1.421172, 1.44532, 15.754621], [4.312004, 1.445515, 7.877762], [4.312004, 1.445515, 15.755316], [1.420996, 4.287485, 47.979944], [1.420996, 4.287485, 7.877346], [1.420996, 4.287485, 15.7549], [4.311828, 4.28768, 7.878041], [4.311828, 4.28768, 15.755595], [0.000465, 0.000171, 1.969388], [0.000465, 0.000171, 9.846942], [0.000465, 0.000171, 17.724496], [2.865854, 2.866323, 1.969388], [2.865854, 2.866323, 9.846942], [2.865854, 2.866323, 17.724496], [1.421172, 1.44532, 3.939264], [1.421172, 1.44532, 11.816818], [1.421172, 1.44532, 19.694372], [4.312004, 1.445515, 3.938569], [4.312004, 1.445515, 11.816123], [4.312004, 1.445515, 19.693677], [1.420996, 4.287485, 3.938985], [1.420996, 4.287485, 11.816539], [1.420996, 4.287485, 19.694093], [4.311828, 4.28768, 3.93829], [4.311828, 4.28768, 11.815844], [4.311828, 4.28768, 19.693398], [5.732535, 5.732829, 5.908165], [5.732535, 5.732829, 13.785719], [2.867146, 2.866677, 5.908165], [2.867146, 2.866677, 13.785719], [2.867146, 2.866677, 21.663273], [-0.0, -0.0, 0.0], [-0.0, -0.0, 7.877554], [-0.0, -0.0, 15.755108], [2.8665, 2.8665, 7.877554], [2.8665, 2.8665, 15.755108], [-0.0, -0.0, 3.938777], [-0.0, -0.0, 11.816331], [-0.0, -0.0, 19.693885], [2.8665, 2.8665, 3.938777], [2.8665, 2.8665, 11.816331], [2.8665, 2.8665, 19.693885], [2.866517, 5.8e-05, 1.969388], [2.866517, 5.8e-05, 9.846942], [2.866517, 5.8e-05, 17.724496], [0.000304, 2.866941, 1.969388], [0.000304, 2.866941, 9.846942], [0.000304, 2.866941, 17.724496], [2.866483, 5.732942, 5.908165], [2.866483, 5.732942, 13.785719], [5.732696, 2.866059, 5.908165], [5.732696, 2.866059, 13.785719], [5.732696, 2.866059, 21.663273], [1.182107, 1.69116, 23.263948], [1.182107, 1.69116, 31.361449], [1.182107, 1.69116, 39.45895], [4.048607, 1.17534, 24.11135], [4.048607, 1.17534, 32.208851], [4.048607, 1.17534, 40.306352], [4.048607, 1.17534, 0.423701], [1.684393, 4.55766, 23.263948], [1.684393, 4.55766, 31.361449], [1.684393, 4.55766, 39.45895], [4.550893, 4.04184, 24.11135], [4.550893, 4.04184, 32.208851], [4.550893, 4.04184, 40.306352], [4.550893, 4.04184, 0.423701], [0.56364, 0.175148, 25.712024], [0.56364, 0.175148, 33.809525], [0.56364, 0.175148, 41.907026], [2.30286, 3.041648, 25.712024], [2.30286, 3.041648, 33.809525], [2.30286, 3.041648, 41.907026], [1.182107, 1.69116, 28.160101], [1.182107, 1.69116, 36.257602], [1.182107, 1.69116, 44.355103], [4.048607, 1.17534, 27.312698], [4.048607, 1.17534, 35.410199], [4.048607, 1.17534, 43.5077], [1.684393, 4.55766, 28.160101], [1.684393, 4.55766, 36.257602], [1.684393, 4.55766, 44.355103], [4.550893, 4.04184, 27.312698], [4.550893, 4.04184, 35.410199], [4.550893, 4.04184, 43.5077], [5.16936, 5.557852, 21.663274], [5.16936, 5.557852, 29.760775], [5.16936, 5.557852, 37.858276], [5.16936, 5.557852, 45.955777], [3.43014, 2.691352, 29.760775], [3.43014, 2.691352, 37.858276], [3.43014, 2.691352, 45.955777], [-0.0, -0.0, 23.687649], [-0.0, -0.0, 31.78515], [-0.0, -0.0, 39.882651], [2.8665, 2.8665, 23.687649], [2.8665, 2.8665, 31.78515], [2.8665, 2.8665, 39.882651], [2.8665, 2.8665, -0.0], [-0.0, -0.0, 27.7364], [-0.0, -0.0, 35.833901], [-0.0, -0.0, 43.931402], [2.8665, 2.8665, 27.7364], [2.8665, 2.8665, 35.833901], [2.8665, 2.8665, 43.931402], [2.921745, 5.503453, 25.712024], [2.921745, 5.503453, 33.809525], [2.921745, 5.503453, 41.907026], [5.677755, 2.636953, 25.712024], [5.677755, 2.636953, 33.809525], [5.677755, 2.636953, 41.907026], [2.811255, 0.229547, 21.663274], [2.811255, 0.229547, 29.760775], [2.811255, 0.229547, 37.858276], [2.811255, 0.229547, 45.955777], [0.055245, 3.096047, 29.760775], [0.055245, 3.096047, 37.858276], [0.055245, 3.096047, 45.955777]]}, "structure_after_relaxing_A": {"symbols": ["O", "O", "O", "O", "O", "O", "O", "O", "O", "O", "O", "O", "O", "O", "O", "O", "O", "O", "O", "O", "O", "O", "O", "O", "O", "O", "O", "O", "O", "O", "O", "O", "O", "Ta", "Ta", "Ta", "Ta", "Ta", "Ta", "Ta", "Ta", "Ta", "Ta", "Ta", "K", "K", "K", "Na", "Na", "Na", "K", "K", "Na", "Na", "Na", "O", "O", "O", "O", "O", "O", "O", "O", "O", "O", "O", "O", "O", "O", "O", "O", "O", "O", "O", "O", "O", "O", "O", "O", "O", "O", "O", "O", "O", "O", "O", "O", "O", "O", "O", "O", "O", "O", "O", "Sc", "Sc", "Sc", "Sc", "Sc", "Sc", "Sc", "Sc", "Sc", "Sc", "Sc", "Sc", "Sc", "La", "La", "La", "La", "La", "La", "La", "La", "La", "La", "La", "La", "La"], "cell": [[5.733, 0.0, 0.0], [0.0, 5.733, 0.0], [0.0, 0.0, 47.980152]], "positions": [[1.285725, 1.470031, 47.540627], [1.421172, 1.44532, 7.877067], [1.39439, 1.439563, 15.701981], [4.312004, 1.445515, 7.877762], [4.294057, 1.456579, 15.798142], [1.547319, 4.47262, 47.5436], [1.420996, 4.287485, 7.877346], [1.398286, 4.294976, 15.713635], [4.311828, 4.28768, 7.878041], [4.286396, 4.272797, 15.810524], [0.172454, 0.061641, 1.946224], [0.000465, 0.000171, 9.846942], [0.124249, -0.031612, 17.727686], [2.600849, 2.857231, 2.039728], [2.865854, 2.866323, 9.846942], [2.659538, 2.829152, 17.718242], [1.394201, 1.439644, 4.041656], [1.421172, 1.44532, 11.816818], [1.417373, 1.418663, 19.926144], [4.302737, 1.456873, 3.876991], [4.312004, 1.445515, 11.816123], [4.262998, 1.341019, 19.562253], [1.395519, 4.321446, 4.008962], [1.420996, 4.287485, 11.816539], [1.590248, 4.38007, 19.907554], [4.309402, 4.284926, 3.857689], [4.311828, 4.28768, 11.815844], [4.402474, 4.201893, 19.455153], [5.676075, 5.72983, 5.916139], [5.732535, 5.732829, 13.785719], [2.849413, 2.878486, 5.913871], [2.867146, 2.866677, 13.785719], [3.259462, 2.788776, 21.574329], [-0.034858, -0.002479, 0.02391], [0.0, 0.0, 7.877554], [0.115735, 0.02657, 15.75288], [2.8665, 2.8665, 7.877554], [2.965379, 2.882669, 15.761352], [0.133944, 0.016343, 3.968545], [0.0, 0.0, 11.816331], [-0.007124, 0.121393, 19.708631], [2.996262, 2.872003, 3.908506], [2.8665, 2.8665, 11.816331], [2.953191, 3.014591, 19.693748], [2.906853, -0.01353, 1.988584], [2.866517, 5.8e-05, 9.846942], [2.890289, 0.036327, 17.687693], [0.137422, 2.902695, 2.185964], [0.000304, 2.866941, 9.846942], [0.13168, 3.030325, 17.588984], [2.911158, 5.735534, 5.919151], [2.866483, 5.732942, 13.785719], [5.904438, 2.877426, 5.958991], [5.732696, 2.866059, 13.785719], [5.765508, 3.075565, 21.801946], [1.264004, 1.64295, 23.266032], [1.182107, 1.69116, 31.361449], [1.182261, 1.689194, 39.460447], [4.052567, 1.170644, 23.964302], [4.048607, 1.17534, 32.208851], [4.050969, 1.173764, 40.316059], [4.21511, 1.209242, 0.004911], [1.801796, 4.654056, 23.373488], [1.684393, 4.55766, 31.361449], [1.685923, 4.556741, 39.464032], [4.536613, 4.087403, 24.130703], [4.550893, 4.04184, 32.208851], [4.552136, 4.040016, 40.31496], [4.599454, 4.1082, 0.142279], [0.549057, 0.188661, 25.698495], [0.56364, 0.175148, 33.809525], [0.558802, 0.173253, 41.905223], [2.3106, 3.030796, 25.698798], [2.30286, 3.041648, 33.809525], [2.307443, 3.03061, 41.902441], [1.199647, 1.68798, 28.164512], [1.182107, 1.69116, 36.257602], [1.163965, 1.689306, 44.348606], [4.065243, 1.194661, 27.283174], [4.048607, 1.17534, 35.410199], [4.029238, 1.13532, 43.56391], [1.689012, 4.560772, 28.146624], [1.684393, 4.55766, 36.257602], [1.718515, 4.576964, 44.3036], [4.558781, 4.048959, 27.296793], [4.550893, 4.04184, 35.410199], [4.575274, 4.009911, 43.53783], [5.346315, 5.566922, 21.575457], [5.170297, 5.56159, 29.754408], [5.16936, 5.557852, 37.858276], [5.278826, 5.558693, 45.964488], [3.435504, 2.693509, 29.756377], [3.43014, 2.691352, 37.858276], [3.351948, 2.752484, 45.936973], [0.057082, -0.009528, 23.683626], [0.0, 0.0, 31.78515], [-0.001001, -0.001843, 39.87821], [2.837616, 2.892695, 23.685619], [2.8665, 2.8665, 31.78515], [2.868595, 2.863334, 39.880592], [2.915408, 2.896084, 0.022487], [0.004054, 0.010769, 27.722845], [0.0, 0.0, 35.833901], [0.023202, -0.025973, 43.915317], [2.875725, 2.873137, 27.725551], [2.8665, 2.8665, 35.833901], [2.850853, 2.857594, 43.930751], [2.936127, 5.516243, 25.67827], [2.921745, 5.503453, 33.809525], [2.921887, 5.492878, 41.912898], [5.677307, 2.657638, 25.664628], [5.677755, 2.636953, 33.809525], [5.681837, 2.628869, 41.910861], [2.847575, 0.262404, 21.826444], [2.809, 0.231735, 29.751457], [2.811255, 0.229547, 37.858276], [2.834574, 0.199775, 45.934874], [0.060087, 3.098226, 29.74615], [0.055245, 3.096047, 37.858276], [0.007268, 3.019368, 45.993691]]}}, "run_times": ["r²SCAN relaxation of a strained layer in the DFT code, 4 runs (20 atoms): 25 to 60 s each on 16 vCPUs (AMD EPYC, Intel Xeon).", "r²SCAN bands and permittivity of a strained layer in the DFT code, 2 runs (20 atoms): 61 to 102 s each on 16 vCPUs (AMD EPYC, Intel Xeon).", "r²SCAN, HSE06, dielectric-dependent hybrid and spin–orbit levels of a strained layer in the DFT code, 2 runs (20 atoms): 113 to 133 s each on 16 vCPUs (AMD EPYC).", "r²SCAN relaxation of the superlattice (120 atoms): 382 s on 16 vCPUs (AMD EPYC)."]}